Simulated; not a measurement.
{"material": "amorphous Sn₃₈In₃₅Si₂₇ oxide", "nominal_atomic_percent": {"In": 12.39, "O": 64.6, "Si": 9.56, "Sn": 13.45}, "how_its_cells_were_made": "The learned potential PET-MAD-S 1.6 cooled 6 melts of about 98 atoms (starting temperature 3500 to 4300 K) at 77 to 95 K/ps, with its pressure corrected to DFT's, to 45% of their starting temperature, and then to 300 K in a few ps. VASP, in r²SCAN+rVV10 without spin, then relaxed each glass's atoms and volume at 0 K. Springs kept the hot anions from pairing. So fast a quench leaves more disorder than a real glass has, and the composition may really crystallise or unmix.", "cell": "Number 2 of 6. One cell's values scatter about the glass's.", "atoms_in_the_cell": {"In": 12, "O": 64, "Si": 9, "Sn": 14}, "structure": {"method": "A learned potential's quench, last relaxed in r²SCAN+rVV10 by our DFT code.", "cubic_cell_side_angstrom": 10.825, "positions_angstrom": {"In": [[10.39, 8.6, 6.42], [5.81, 5.42, 3.33], [8.17, 9.63, 8.28], [3.22, 0.47, 1.57], [3.4, 2.36, 7.8], [5.37, 2.18, 10.69], [6.1, 4.9, 7.1], [6.61, 1.98, 3.06], [8.22, 7.15, 4.69], [3.67, 5.2, 10.02], [2.62, 9.53, 7.01], [8.35, 2.94, 8.66]], "O": [[0.44, 10.51, 2.73], [9.3, 0.2, 0.36], [7.83, 9.48, 1.62], [2.62, 7.06, 10.76], [1.11, 9.68, 5.41], [3.74, 7.58, 6.82], [3.07, 9.22, 1.31], [10.51, 6.91, 4.99], [0.25, 1.31, 4.89], [5.14, 0.44, 3.23], [5.42, 5.95, 8.85], [1.27, 7.98, 7.48], [10.33, 5.77, 9.92], [2.75, 10.65, 3.64], [3.07, 9.4, 9.09], [3.98, 2.4, 1.49], [4.28, 3.3, 9.39], [7.83, 6.28, 2.85], [6.82, 8.82, 4.81], [4.25, 9.92, 5.58], [2.39, 5.23, 8.44], [3.88, 1.8, 5.07], [4.03, 5.34, 1.31], [5.04, 0.82, 8.06], [6.56, 0.7, 5.79], [8.3, 4.92, 7.73], [5.28, 7.98, 10.57], [10.66, 0.25, 8.39], [9.61, 2.65, 6.97], [6.89, 1.22, 1.02], [9.9, 8.57, 8.63], [1.44, 8.17, 3.34], [6.55, 5.83, 0.39], [8.29, 0.91, 3.44], [4.9, 7.27, 3.09], [5.93, 3.47, 4.52], [9.28, 8.98, 3.9], [0.11, 5.52, 7.37], [6.51, 3.84, 1.98], [1.54, 0.21, 0.11], [9.13, 10.28, 6.42], [1.9, 4.07, 0.13], [2.18, 6.21, 4.9], [8.61, 4.91, 4.75], [7.65, 7.39, 9.39], [1.63, 2.53, 2.9], [4.52, 0.3, 10.74], [2.31, 0.76, 7.01], [6.08, 6.3, 5.54], [6.05, 9.05, 7.77], [7.05, 3.45, 10.22], [0.65, 3.82, 5.12], [4.1, 3.97, 6.43], [10.09, 2.87, 9.93], [8.88, 4.55, 0.96], [7.0, 10.1, 10.04], [1.33, 2.78, 8.21], [8.57, 7.47, 6.72], [6.51, 2.91, 7.38], [7.7, 0.93, 8.25], [10.82, 8.5, 0.61], [9.91, 3.06, 3.11], [3.7, 4.27, 3.74], [0.47, 5.73, 2.79]], "Si": [[0.95, 6.74, 4.0], [7.66, 10.7, 0.57], [4.34, 3.36, 4.92], [4.14, 0.29, 4.47], [1.36, 9.76, 3.82], [0.39, 2.65, 3.98], [7.33, 4.43, 0.68], [6.29, 6.81, 9.95], [6.43, 1.29, 7.28]], "Sn": [[9.29, 6.65, 8.51], [2.73, 3.88, 1.97], [9.78, 9.46, 1.99], [10.79, 1.05, 10.15], [2.11, 6.32, 6.85], [8.02, 10.43, 4.8], [0.7, 4.34, 9.35], [9.41, 4.94, 2.8], [9.85, 4.44, 6.14], [5.41, 8.21, 6.01], [4.01, 7.46, 1.39], [0.39, 1.41, 6.87], [1.74, 8.89, 10.61], [5.04, 9.83, 9.38]]}}, "density": {"method": "The volume that VASP's r²SCAN+rVV10 gave after the learned potential's quench.", "known_error": "It was 4% from the measured density (root mean square) in 45 oxide glasses and dense films.", "g_per_cm3": 5.65}, "thermal_conductivity": {"method": "Calculated by the harmonic theory of Allen and Feldman, in r²SCAN+rVV10 without spin, by our plane-wave PAW DFT code. That relaxed the cell's atoms again at its volume, to 0.003 eV/Å, and found its force constants by perturbation theory, at 500 eV and Γ. They were interpolated to 4×4×4 wavevectors, with the long-ranged forces of the Born charges. A mode's diffusivity sums its couplings to the others by the heat flux, and we gave that sum's delta function a Gaussian's standard deviation of 1.2 meV, which is four spacings of the lower half of the modes. The modes have Bose–Einstein statistics, and the structure is frozen at every temperature. Anharmonicity, the long free paths of sound waves, any electrons' heat and a film's interfaces are left out.", "known_error": "It usually reads low, and it failed its check on films. For about 55 bulk oxide glasses at room temperature, it gave a median 0.8 of the measured value, and 0.65 to 1.1 for eight in ten. About a quarter of those were measured as diffusivities, which we multiplied by our own heat capacities. For 19 oxide and nitride films the median was 0.8 too, but that range was 0.5 to 1.6, and it predicted the changes between one laboratory's films no better than assuming none. In–Zn and In–Ga–Zn oxides read 0.45 to 0.75, and no oxide of Hf or Zr could be checked. Other temperatures are nearly unchecked, and the cold values can be much lower still, as Si₃N₄'s was at 100 K.", "cautions": ["Some of these results are doubtful; see the notes after them."], "at_300_k_w_per_m_k": 0.697, "along_x_y_and_z_at_300_k_w_per_m_k": [0.716, 0.733, 0.641], "by_temperature_w_per_m_k": {"100 K": 0.409, "150 K": 0.528, "200 K": 0.606, "250 K": 0.659, "300 K": 0.697, "400 K": 0.744, "500 K": 0.771, "600 K": 0.788}, "notes_on_the_results": {"cautions": ["In this cell, some interpolated modes away from Γ are imaginary, and are left out."]}}, "dielectric_response": {"method": "Perturbation theory in r²SCAN+rVV10 by our DFT code, on a shifted 2×2×2 mesh, with the ions' part from the harmonic modes at Γ. One soft mode can dominate that part in a cell.", "known_error": "These weren't themselves checked against measurements. In 356 oxide cells both constants were a median 2% above those of a method in VASP, whose static constant erred by about 25% against measured oxides. That one was 1.6 to 1.8 times too high for five of nine films with much La or Zr, and only 0.4 to 0.6 of the four highest measured constants, those of Nb₂O₅, SrTa₂O₆, LaLuO₃ and a bismuth borate.", "electronic_dielectric_constant": 3.78, "static_dielectric_constant": 12.9, "mean_born_charges_e": {"In": 3.34, "O": -1.94, "Si": 3.33, "Sn": 3.87}}, "run_times": ["r²SCAN+rVV10 relaxation, perturbation theory with a field and Allen–Feldman sums in our DFT code (99 atoms): 569 s on 16 vCPUs (AMD EPYC)."]}